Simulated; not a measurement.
{"formula": "CsAgSnF6", "space_group": "P312", "property": "refractive index and optical absorption", "method": {"name": "r²SCAN by independent particles, moved to HSE06's gap, without excitons, local fields, phonons or spin–orbit coupling", "program": "dft", "known_error": "In our tests on 54 crystals with direct gaps over 1.2 eV, it missed the refractive index measured below the gap by 3% on average, while Abbe numbers were about a quarter too high, and absorption near the edge was often only half the measured."}, "notes": ["The onsets rest on HSE06's gap, which is too narrow in such halides, and leave out excitons, which lower a real edge and so take back part of that error. In our tests on five, that gap lay from 1.5 eV under the measured edge of absorption to 0.3 above it.", "The remaining notes are on the crystal's structure and ground state.", "r²SCAN puts Cu's and Ag's filled d levels too high, so such a compound's gap is typically 1 to 2 eV too narrow, and can close.", "With spin–orbit coupling a gap in r²SCAN is usually too narrow, so it needn't be nearer the real one than the gap without."], "caution": "Some of these results are doubtful; see the notes after them.", "values": {"refractive_index_at_long_wavelengths": 1.42, "electronic_permittivity": 2.02, "refractive_index_at_589_nm": 1.43, "refractive_index_at_589_nm_by_polarisation": {"across c": 1.43, "along c": 1.42}, "birefringence_at_long_wavelengths": 0.008, "birefringence_at_589_nm": 0.008, "abbe_number": 72, "onset_of_direct_absorption_at_1_per_μm_eV": 5.76, "onset_above_band_gap_eV": 1.12, "onset_of_direct_absorption_at_10_per_μm_eV": 8.07, "direct_absorption_at_589_nm_per_μm": 0, "efficiency_of_an_ideal_solar_cell_0.5_μm_thick_by_direct_absorption_percent": 0.0}, "structure": {"cell": {"a": 6.066, "c": 6.115}, "sites": [["Cs", "1a", 0, 0, 0], ["Ag", "1d", "1/3", "2/3", 0.5], ["Sn", "1f", "2/3", "1/3", 0.5], ["F", "6l", 0.4059, 0.0588, 0.6846]], "relaxed_in": "r²SCAN", "starting_structure": "a calculated one from the Alexandria database"}, "ground_state": {"method": "r²SCAN", "program": "dft", "energy_above_hull_meV_per_atom": 22, "magnetic_order": "none"}, "notes_on_the_results": {"notes": ["Every transition is moved up by 1.48 eV, which makes the least direct gap 4.64 eV, as in HSE06. That is also its band gap.", "The transition across r²SCAN's least direct gap, at Γ, is weak: its Kane energy 2|p|²/m is 0.02 eV, as a mean over polarisations (0.03 across c and 0.00 along c). That is summed over the 2 transitions within about 0.03 eV of the lowest. No transition at that point up to 3.0 eV higher has a mean Kane energy of 1 eV.", "Direct absorption that is under 1 per μm, but can still matter in a thick piece, begins at the least direct gap of 4.64 eV.", "Some polarisation reaches 1 per μm at 5.41 eV, but from 6.38 to 6.85 eV none does, and only at 7.42 eV do they all. By axis, it is first reached at 5.41 eV across c and 7.42 eV along c. In between, the strongest absorption falls back to 0.15 per μm, at 6.58 eV.", "Up to 12 eV, the mean ε₂, smoothed by 0.1 eV, has peaks of 1.2 at 9.1 eV and 0.95 at 11.1 eV.", "Spin–orbit coupling, which is left out, narrows the least direct gap by 0.12 eV, and may move the onsets by as much.", "A weaker band lies below the main absorption, and the onset at 1 per μm may be either's."]}, "run_times": {"this_property": ["HSE06 single point with band energies (9 atoms, 3×3×3 k-mesh, bands at 5 k-points): 15 s on 16 vCPUs (AMD EPYC).", "r²SCAN single point with independent-particle optics (9 atoms, 96 k-points, 80 bands, k·p interpolation between the k-points): 65 s on 4 vCPUs (Intel Xeon).", "r²SCAN single point with independent-particle optics (9 atoms, 96 k-points, 1 k-point for the optics, 18 empty bands): 27 s on 4 vCPUs (Intel Xeon).", "Together these used 10 vCPU-minutes."]}}